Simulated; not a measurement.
{"formula": "LuBiO3", "space_group": "R3c", "property": "second-order optical susceptibility", "method": {"name": "r²SCAN perturbation theory to third order, for the electrons at low frequency with the ions held", "program": "The DFT code, with our own scripts for the figures over directions", "known_error": "In our tests on 17 crystals with gaps over 1.5 eV in r²SCAN, a main entry was typically 15% from the one measured with infrared light and at worst 3 times it, in NaNO₂, and small entries were far rougher."}, "notes": ["The response has local fields but no excitons, and keeps r²SCAN's own gap, which is about 3.8 eV on its k-mesh, though a mesh can miss the band edges.", "d is half of χ⁽²⁾, in Voigt's notation with x along a and z along c. Symmetry, and Kleinman's at low frequency, gives the entries that aren't listed, and all change sign in the inverted crystal.", "A powder's d is Kurtz and Perry's root mean square over orientations, which ignores phase matching. The largest d is a size, without its sign.", "Where a cation has a lone pair, as Pb, Bi and Sn can, r²SCAN can greatly overstate the polar distortion, as it did in PbTiO₃ and Sn₂P₂S₆.", "The tests that give the known error had no compound of Bi.", "The values leave out spin–orbit coupling.", "The remaining notes are on the crystal's structure and ground state.", "With spin–orbit coupling a gap in r²SCAN is usually too narrow, so it needn't be nearer the real one than the gap without."], "caution": "The crystal's structure or ground state is in some doubt; see the notes after the results.", "values": {"powder_d_pm_per_V": 9.44, "largest_d_with_pump_and_harmonic_polarised_alike_pm_per_V": 12.9, "light_polarised_for_that_d": "at θ = 56° from z and φ = −30° from x", "d_pm_per_V": {"d31": 8.38, "d33": 4.45, "d22": 4.29}, "refractive_indices_for_light_polarised": {"across c": 2.247, "along c": 2.212}, "miller_ratio_pm_per_V": 0.148}, "structure": {"cell": {"a": 5.955, "c": 14.895}, "sites": [["Lu", "6a", 0, 0, 0], ["Bi", "6a", 0, 0, 0.2121], ["O", "18b", 0.0369, 0.4258, 0.2755]], "relaxed_in": "r²SCAN", "starting_structure": "a calculated one from the Materials Project"}, "ground_state": {"method": "r²SCAN", "program": "dft", "energy_above_hull_meV_per_atom": 42, "magnetic_order": "none"}, "notes_on_the_results": {"notes": ["Miller's ratio is the powder's d over the cube of the mean linear susceptibility. The run bounds its own numerical error at 0.02 pm/V in an entry of d.", "The remaining notes are on the crystal's structure and ground state.", "Another structure of this formula, one built by analogy in space group C2/c, lies 11 meV per atom below the crystal.", "Without spin–orbit coupling, a wide gap in r²SCAN of an oxide of Bi is typically within about 10% of the measured edge of absorption."]}, "run_times": {"this_property": ["r²SCAN DFPT Raman tensors and χ⁽²⁾ with their ground state (10 atoms, 3×3×3 k-mesh, 5×5×5 k-mesh for the density and further k-points of its own for the field's response): 41 s on 16 vCPUs (AMD EPYC)."]}}